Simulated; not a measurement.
{"formula": "CaEuP2O7", "space_group": "P-1", "property": "Mössbauer parameters", "of": {"nucleus": "151Eu"}, "method": {"name": "r²SCAN", "program": "dft", "known_error": "In our tests its isomer shifts missed 26 measured ones by 1.3 mm/s on average, of a range of 14."}, "notes": ["The parameters are for atoms at rest. Velocities are for the γ ray of 21.54 keV. The coupling is eQVzz, for the ground level's tabulated quadrupole moment Q of +903 mb (Stone, IAEA, INDC(NDS)-0833, 2021).", "The isomer shift is against EuF₃, from the density at the nucleus by a straight line that is fitted to the measured shifts of 26 sites. It spreads the shifts of Eu(II) about half as widely again as they are measured. For Eu(III) it has held only in oxides and a fluoride. Beside Cl and Br, r²SCAN left that ion partly divalent, and its shift 4 mm/s too low. We haven't compared this nucleus's calculated couplings with measured ones.", "Spin–orbit coupling is left out, which can move the gradients at and beside Eu. In our tests it moved some heavy elements' by next to nothing, and Bi's in Bi₂Se₃ by over half.", "The gradients are those of the magnetic state, whose order, uneven filling of the orbitals or slight distortion can give a site a gradient or an asymmetry that the structure's symmetry forbids.", "Where the asymmetry is near 1, the signs and Vzz's axis say little.", "The line was fitted to shifts from −13.6 to +0.8 mm/s, so one outside that range may be further off.", "The remaining notes are on the crystal's structure and ground state.", "r²SCAN can make the volume of a compound of divalent Eu 5% too small.", "r²SCAN puts europium's filled 4f states too high, so the real gap may be much wider than r²SCAN's.", "r²SCAN can choose the wrong magnetic order, or give one to a crystal that really has none."], "caution": "The crystal's structure or ground state is in some doubt; see the notes after the results.", "structure": {"cell": {"a": 6.833, "b": 6.828, "c": 6.872, "alpha": 65.29, "beta": 84.23, "gamma": 88.32}, "sites": [["Ca", "2i", 0.1524, 0.2664, 0.1012], ["Eu", "2i", 0.3695, 0.697, 0.2666], ["P", "2i", 0.1396, 0.1831, 0.6314], ["P", "2i", 0.3563, 0.7739, 0.7652], ["O", "2i", 0.0636, 0.9081, 0.261], ["O", "2i", 0.1366, 0.3528, 0.4027], ["O", "2i", 0.1928, 0.6495, 0.9433], ["O", "2i", 0.2575, 0.9851, 0.5993], ["O", "2i", 0.2543, 0.2439, 0.7757], ["O", "2i", 0.4336, 0.6539, 0.6338], ["O", "2i", 0.4842, 0.1584, 0.133]], "relaxed_in": "r²SCAN", "starting_structure": "a guess, made by putting other elements into another crystal's structure, and relaxing or resizing it with learned potentials"}, "values": {"sites": {"Eu": {"isomer_shift_mm_per_s": -14.7, "quadrupole_coupling_mm_per_s": -12.91, "Vzz_1e21_V_per_m2": -10.3, "asymmetry": 0.83, "Vzz_axis": "at 22° to its shortest bond (to O)"}}}, "ground_state": {"method": "r²SCAN", "program": "dft", "energy_above_hull_meV_per_atom": 9, "magnetic_order": "ferromagnetic", "kind_of_order_is_decided_in_this_method": false}, "notes_on_the_results": {"notes": ["No hyperfine field is given, since in our tests at Eu and Gd its contact part was 3 to 8 times the whole measured field.", "The remaining notes are on the crystal's structure and ground state.", "Going by its formulas, the lowest mixture of competing phases holds more trivalent Eu than the crystal does. r²SCAN binds that ion too weakly, and so puts the crystal too low against that mixture.", "The magnetic order is undecided, since the lowest states are too close to rank with confidence.", "The gap depends on the order: in r²SCAN and on the same k-points, another state, with opposed spins and no net moment, has a gap that is 0.08 eV wider."]}, "run_times": {"this_property": ["r²SCAN single point with electric field gradients (22 atoms, 192 k-points, spin-polarised): 2.2 min on 16 vCPUs (Intel Xeon)."]}}